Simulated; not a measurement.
{"formula": "IrTe5", "space_group": "C2/m", "property": "orbital make-up of the electronic states", "method": {"name": "r²SCAN+rVV10, with Löwdin's projections of the states", "program": "our DFT code", "known_error": "In our tests on 61 crystals, our DFT code and VASP agreed within 0.05 eV on a centre and 1 point on a share nine times in ten, but another choice of orbitals often changes a share by 10 to 60% of itself, and typically moves a centre by 0.1 eV, or by 0.3 for an early metal's d and 0.7 for a metal's p."}, "notes": ["Our DFT code projects the states on free atoms' orbitals, made orthogonal by Löwdin's method, and our own script averages over energy, so counts and shares are approximate.", "A shell's centre is the mean energy of the middle 80% of its filled states, over all its element's atoms, and its marks are the means around their 10% and 90% points. Its count includes its share of the bonds, so a formally empty shell has one too.", "Energies are from the Fermi level, and states are counted down to −12 eV, or −17 for Te 5s and Te 5p. A shell may have gaps between its marks, so its centre is a mean and needn't be a level. Weight in a distant band can pull a mark far out, and the centre too.", "Densities of states are of both spins, and are converged to about 5%, except beside narrow peaks and in dips. Those at the Fermi level are averaged over about 0.1 eV, so beside a steep edge they take in its tail.", "The rest of the states lies in shells that aren't named, such as most elements' outer s, or in no orbital, as between the atoms. Most metals' empty p shells aren't projected on, so their neighbours' counts and shares take in part of that weight.", "These states are calculated without spin–orbit coupling, which would split Ir 5d and Te 5p."], "structure": {"cell": {"a": 12.631, "b": 4.062, "c": 7.696, "beta": 121.03}, "sites": [["Ir", "2a", 0, 0, 0], ["Te", "2d", 0, 0.5, 0.5], ["Te", "4i", 0.1546, 0, 0.8617], ["Te", "4i", 0.3758, 0, 0.7474]], "relaxed_in": "r²SCAN+rVV10", "starting_structure": "a calculated one from the Alexandria database"}, "values": {"filled_shells": {"Ir 5d": {"electrons_per_atom": 8.0, "centre_eV": -2.99, "lower_mark_eV": -5.1, "upper_mark_eV": -1.2}, "Te 5s": {"electrons_per_atom": 1.9, "centre_eV": -11.58, "lower_mark_eV": -13.5, "upper_mark_eV": -6.7}, "Te 5p": {"electrons_per_atom": 4.0, "centre_eV": -3.44, "lower_mark_eV": -6.7, "upper_mark_eV": -0.7}}, "states_at_the_fermi_level_per_eV_per_atom": 0.49, "mean_states_per_eV_per_atom_in_ranges_from_the_fermi_level": {"−1.5 to 0 eV": 0.63, "−0.3 to 0 eV": 0.55, "0 to 0.3 eV": 0.33, "0 to 1.5 eV": 0.4}, "shares_at_the_fermi_level_percent": {"Te 5p": 79, "Ir 5d": 12, "Te 5s": 6, "the rest": 3}, "states_at_the_fermi_level_per_eV_per_atom_of_its_element": {"Ir 5d": 0.35, "Te 5s": 0.036, "Te 5p": 0.46}}, "ground_state": {"method": "r²SCAN+rVV10", "program": "our DFT code", "energy_above_hull_meV_per_atom": 65, "magnetic_order": "none"}, "notes_on_the_results": {"notes": ["Within 1.5 eV of the Fermi level the density of states, per eV and atom and averaged over about 0.1 eV, is highest (0.73) at −1.30 eV. Within 1.5 eV of the Fermi level it is lowest (0.20) at +0.35 eV."]}, "run_times": {"this_property": ["Our DFT code, r²SCAN+rVV10 single point with density of states (6 atoms, 10×10×10 k-mesh, 18×18×18 k-mesh for the density of states): 77 s on 16 vCPUs (AMD EPYC)."]}}